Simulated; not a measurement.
{"formula": "Ni6RuGa", "space_group": "Fmmm", "property": "orbital make-up of the electronic states", "method": {"name": "r²SCAN, with Löwdin's projections of the states", "program": "our DFT code", "known_error": "In our tests on 61 crystals, our DFT code and VASP agreed within 0.05 eV on a centre and 1 point on a share nine times in ten, but another choice of orbitals often changes a share by 10 to 60% of itself, and typically moves a centre by 0.1 eV, or by 0.3 for an early metal's d and 0.7 for a metal's p."}, "notes": ["Our DFT code projects the states on free atoms' orbitals, made orthogonal by Löwdin's method, and our own script averages over energy, so counts and shares are approximate.", "A shell's centre is the mean energy of the middle 80% of its filled states, over all its element's atoms, and its marks are the means around their 10% and 90% points. Its count includes its share of the bonds, so a formally empty shell has one too.", "Energies are from the Fermi level, and states are counted down to −12 eV, or −17 for Ga 4s and Ga 4p. A shell may have gaps between its marks, so its centre is a mean and needn't be a level. Weight in a distant band can pull a mark far out, and the centre too.", "Densities of states are of both spins, and are converged to about 5%, except beside narrow peaks and in dips. Those at the Fermi level are averaged over about 0.1 eV, so beside a steep edge they take in its tail.", "The rest of the states lies in shells that aren't named, such as most elements' outer s, or in no orbital, as between the atoms. Most metals' empty p shells aren't projected on, so their neighbours' counts and shares take in part of that weight.", "The remaining notes are on the crystal's structure and ground state.", "r²SCAN can give a metal moments that are too large, or that the real one lacks, and can choose the wrong order."], "caution": "The crystal's structure or ground state is in some doubt; see the notes after the results.", "structure": {"cell": {"a": 5.036, "b": 7.127, "c": 10.1}, "sites": [["Ni", "8i", 0, 0, 0.2501], ["Ni", "16j", 0.25, 0.25, 0.1307], ["Ru", "4a", 0, 0, 0], ["Ga", "4b", 0, 0, 0.5]], "relaxed_in": "r²SCAN", "starting_structure": "a calculated one from the Alexandria database"}, "values": {"filled_shells": {"Ni 3d": {"electrons_per_atom": 8.8, "centre_eV": -2.2, "lower_mark_eV": -4.1, "upper_mark_eV": -0.7}, "Ru 4d": {"electrons_per_atom": 7.4, "centre_eV": -2.96, "lower_mark_eV": -5.2, "upper_mark_eV": -0.5}, "Ga 4s": {"electrons_per_atom": 1.2, "centre_eV": -7.93, "lower_mark_eV": -9.6, "upper_mark_eV": -3.4}, "Ga 4p": {"electrons_per_atom": 2.6, "centre_eV": -4.35, "lower_mark_eV": -6.8, "upper_mark_eV": -1.6}}, "states_at_the_fermi_level_per_eV_per_atom": 0.88, "mean_states_per_eV_per_atom_in_ranges_from_the_fermi_level": {"−1.5 to 0 eV": 1.67, "−0.3 to 0 eV": 1.05, "0 to 0.3 eV": 0.89, "0 to 1.5 eV": 0.65}, "shares_at_the_fermi_level_percent": {"Ni 3d": 76, "Ru 4d": 15, "Ga 4p": 2, "Ga 4s": 1, "the rest": 6}, "states_at_the_fermi_level_per_eV_per_atom_of_its_element": {"Ni 3d": 0.89, "Ru 4d": 1.05, "Ga 4s": 0.069, "Ga 4p": 0.16}}, "ground_state": {"method": "r²SCAN", "program": "our DFT code", "energy_above_hull_meV_per_atom": 83, "magnetic_order": "ferromagnetic"}, "notes_on_the_results": {"notes": ["Within 1.5 eV of the Fermi level the density of states, per eV and atom and averaged over about 0.1 eV, is highest (2.33) at −1.05 eV. Within 1.5 eV of the Fermi level it is lowest (0.37) at the upper end of that range.", "The remaining notes are on the crystal's structure and ground state.", "The ground state leaves out spin–orbit coupling, which is strong on Ru, and can change or remove the moments, and with them the order and any gap."]}, "run_times": {"this_property": ["Our DFT code, r²SCAN single point with density of states (8 atoms, 9×9×9 k-mesh, 17×17×17 k-mesh for the density of states, spin-polarised): 92 s on 16 vCPUs (AMD EPYC)."]}}